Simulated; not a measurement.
{"formula": "CsSn", "space_group": "P-43n", "property": "phonon spectrum", "method": {"name": "harmonic phonons by finite displacements in r²SCAN", "program": "The DFT code for the forces and phonopy 4.13 for the interpolation, with our own scripts for the force constants and sums", "known_error": "In our tests of r²SCAN on insulators without moments, the highest optical frequency at Γ, without any longitudinal shift, was typically 1.3% from the measured one (91 crystals) and the entropy at 298 K 1.2% (62), with nine in ten within about 6 and 4%, but one soft polar mode was 30% too low."}, "notes": ["The LO–TO splitting is from Born charges and ε∞ found by perturbation theory with r²SCAN.", "The sums over the modes are given whether or not the crystal survives to each temperature, and leave out anharmonicity and thermal expansion.", "An instability between the calculated wavevectors could be missed, as could a weak one to a uniform strain.", "The Debye temperature is that of a Debye spectrum with the same mean frequency, and can lie far from the usual one, which rests on the sound waves.", "The dispersion's lines are in the reciprocal axes of the conventional cell, and run from Γ up to the wave that doubles the primitive cell. A point with * is interpolated, which is least sure for the lowest branches, and can make a real mode imaginary. At ζ = 0 the longitudinal modes have their shift for that direction. Only the lowest and the highest modes are listed, and … stands for the rest.", "The values leave out spin–orbit coupling.", "The remaining notes are on the crystal's structure and ground state.", "The gap in r²SCAN is typically 20 to 30% too narrow, by our tests."], "caution": "The crystal's structure or ground state is in some doubt; see the notes after the results.", "values": {"has_imaginary_modes": false, "highest_frequency_cm-1": 194, "optical_frequencies_at_gamma_cm-1": [16, 16, 16, 17, 17, 17, 23, 23, 23, 24, 24, 24, 27, 27, 27, 29, 29, 29, 31, 31, 31, 32, 32, 33, 33, 33, 34, 34, 34, 34, 34, 34, 35, 35, 35, 35, 36, 36, 36, 36, 36, 36, 36, 36, 36, 37, 37, 38, 38, 38, 39, 39, 39, 40, 40, 41, 41, 41, 41, 41, 41, 41, 41, 41, 41, 43, 43, 44, 44, 44, 44, 44, 44, 45, 45, 45, 46, 46, 46, 47, 47, 47, 48, 48, 48, 49, 49, 49, 50, 51, 51, 52, 52, 52, 53, 53, 53, 54, 54, 54, 54, 54, 54, 54, 54, 54, 56, 57, 57, 57, 58, 61, 61, 61, 61, 62, 62, 62, 63, 63, 65, 65, 65, 68, 68, 68, 68, 68, 68, 69, 69, 69, 70, 70, 70, 70, 70, 70, 70, 70, 72, 104, 104, 104, 105, 105, 105, 109, 109, 109, 109, 111, 111, 111, 111, 111, 111, 130, 130, 130, 131, 131, 131, 141, 141, 141, 141, 141, 141, 142, 142, 142, 143, 143, 143, 143, 143, 143, 143, 143, 143, 193, 194, 194, 194, 194, 194, 194, 194], "dispersion_cm-1": {"(ζ, 0, 0)": {"ζ = 0": [0, 0, 0, 16, 16, 16, 17, 17, 17, 23, 23, 23, 24, 24, 24, 27, 27, 27, 29, 29, 29, 31, 31, 31, 32, 32, 33, 33, 33, 34, 34, 34, 34, 34, 34, 35, 35, 35, 35, "…", 193, 193, 193, 193, 194, 194, 194, 194], "ζ = 1/4*": [6, 6, 13, 14, 14, 18, 18, 18, 19, 23, 23, 24, 24, 25, 25, 26, 26, 27, 28, 29, 29, 30, "…", 193, 193, 193, 193, 194, 194, 194, 194], "ζ = 1/2*": [10, 10, 11, 11, 20, 20, 22, 22, 23, 23, 24, 24, 24, 24, 26, 26, 26, 26, 27, 27, 29, 29, 29, 29, 30, 30, 31, 31, 31, 31, "…", 143, 143, 143, 143, 193, 193, 193, 193, 194, 194, 194, 194]}, "(ζ, ζ, 0)": {"ζ = 0": [0, 0, 0, 16, 16, 16, 17, 17, 17, 23, 23, 23, 24, 24, 24, 27, 27, 27, 29, 29, 29, 31, 31, 31, 32, 32, 33, 33, 33, 34, 34, 34, 34, 34, 34, 35, 35, 35, 35, "…", 193, 193, 193, 193, 194, 194, 194, 194], "ζ = 1/4*": [8, 11, 15, 15, 15, 17, 19, 20, 21, 23, 23, 24, 25, 25, 26, 26, "…", 143, 193, 193, 193, 193, 194, 194, 194, 194], "ζ = 1/2*": [15, 16, 16, 17, 20, 21, 21, 21, 23, 23, 24, 25, 26, 26, 26, 26, 27, 27, 28, 28, "…", 143, 143, 143, 143, 143, 143, 193, 193, 193, 193, 193, 193, 194, 194]}, "(ζ, ζ, ζ)": {"ζ = 0": [0, 0, 0, 16, 16, 16, 17, 17, 17, 23, 23, 23, 24, 24, 24, 27, 27, 27, 29, 29, 29, 31, 31, 31, 32, 32, 33, 33, 33, 34, 34, 34, 34, 34, 34, 35, 35, 35, 35, "…", 193, 193, 193, 193, 194, 194, 194, 194], "ζ = 1/4*": [12, 12, 17, 17, 18, 19, 19, 21, 21, 23, 23, 24, 25, 25, 25, 26, 27, 27, 28, 28, 29, 29, 29, "…", 143, 143, 143, 143, 193, 193, 193, 193, 193, 193, 194, 194], "ζ = 1/2*": [22, 22, 22, 22, 22, 22, 22, 22, 22, 22, 23, 23, 23, 23, 23, 23, 28, 28, 28, 28, 28, 28, 29, 29, 30, 30, 30, 30, 30, 30, 32, 32, 32, 32, 34, 34, 34, 34, 34, 34, 36, 36, 36, 36, 36, 36, 37, 37, 38, 38, 38, 38, 38, 38, 39, 39, 39, 39, 39, 39, 39, 39, 39, 39, 42, 42, 42, 42, 42, 42, 45, 45, 45, 45, 45, 45, "…", 142, 142, 142, 142, 143, 143, 143, 143, 143, 143, 143, 143, 193, 193, 193, 193, 193, 193, 194, 194]}}, "density_of_states": {"bin_width_cm-1": 10, "percent_of_modes": [0, 3, 10, 18, 17, 13, 12, 3, 0, 0, 5, 3, 0, 3, 9, 0, 0, 0, 0, 4]}, "mean_frequency_cm-1": 68, "mean_frequency_by_element_cm-1": {"Cs": 46, "Sn": 90}, "debye_temperature_of_the_mean_frequency_K": 131, "widest_gap_cm-1": 50, "branch_groups": [{"branches": 144, "range_cm-1": [0, 78], "kinetic_energy_percent": {"Cs": 66, "Sn": 34}}, {"branches": 16, "range_cm-1": [104, 111], "kinetic_energy_percent": {"Sn": 99}}, {"branches": 6, "range_cm-1": [130, 131], "kinetic_energy_percent": {"Sn": 99}}, {"branches": 18, "range_cm-1": [141, 143], "kinetic_energy_percent": {"Sn": 99}}, {"branches": 8, "range_cm-1": [193, 194], "kinetic_energy_percent": {"Sn": 100}}], "zero_point_energy_meV_per_atom": 12.7, "vibrational_free_energy_meV_per_atom": {"50 K": 9, "100 K": -4, "200 K": -46, "298 K": -100, "600 K": -310, "1000 K": -649}, "vibrational_entropy_J_per_K_mol_atoms": {"50 K": 17.2, "100 K": 31.5, "200 K": 47.8, "298 K": 57.6, "600 K": 74.9, "1000 K": 87.6}, "isochoric_heat_capacity_J_per_K_mol_atoms": {"50 K": 18.2, "100 K": 22.5, "200 K": 24.3, "298 K": 24.6, "600 K": 24.9, "1000 K": 24.9}, "isochoric_specific_heat_at_298_K_J_per_g_K": 0.196, "mean_on_site_force_constant_N_per_m": {"Cs": 19, "Sn": 76}, "rms_displacement_along_one_axis_at_298_K_Å": {"Cs": 0.203, "Sn": 0.178}, "rms_displacement_along_one_axis_at_0_K_Å": {"Cs": 0.056, "Sn": 0.05}}, "structure": {"cell": {"a": 14.688}, "sites": [["Cs", "8e", 0.1666, 0.1666, 0.1666], ["Cs", "24i", 0.0655, 0.1414, 0.6638], ["Sn", "8e", 0.429, 0.429, 0.429], ["Sn", "24i", 0.0661, 0.4231, 0.6802]], "relaxed_in": "r²SCAN", "starting_structure": "a measured one from the Crystallography Open Database"}, "ground_state": {"method": "r²SCAN", "program": "dft", "energy_above_hull_meV_per_atom": 0, "magnetic_order": "none"}, "notes_on_the_results": {"notes": ["The force constants are from frozen waves at Γ alone, on a superlattice that is at least 14 Å across.", "The optical frequencies at Γ are without the shift of the longitudinal modes, which takes none above the highest.", "No wave that doubles the cell was calculated.", "The remaining notes are on the crystal's structure and ground state.", "Its volume ends 5% larger than in the measured structure from which it began, which is beyond the usual error."]}, "run_times": {"this_property": ["r²SCAN single point, 19 runs (64 atoms, 16 k-points): 74 s to 4.1 min each on 16 vCPUs, summing to 54 min.", "r²SCAN DFPT permittivity and Born charges with their ground state (64 atoms, 3×3×3 k-mesh, further k-points of its own for the field's response): 3.4 min on 16 vCPUs (Intel Xeon).", "phonopy, phonon spectrum and thermal properties from given force constants (64 atoms): 6 s on 4 vCPUs (AMD EPYC).", "phonopy, phonon density of states from given force constants (64 atoms): 2 s on 4 vCPUs (AMD EPYC).", "phonopy, phonon dispersion from given force constants (64 atoms): 2 s on 4 vCPUs (AMD EPYC).", "Together these used 15 vCPU-hours."]}}